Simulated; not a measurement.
{"formula": "Cd2SiAs4", "space_group": "Pnma", "property": "band gap's change with temperature", "method": {"name": "the non-adiabatic theory of Allen, Heine and Cardona, with r²SCAN's electrons and harmonic phonons from displaced atoms in a supercell, and a learned potential's thermal expansion", "program": "VASP 6.6.1, with our DFT code for the Born charges, the electronic permittivity and the expansion's effect on the gap; UPET 0.3.1 for the learned potentials; phonopy 4.13.0 to test the phonons; and our own scripts for the force constants, the longest polar waves, Fröhlich's estimate and the expansion", "known_error": "In our tests on tetrahedral group IV, III–V and II–VI semiconductors, 12 slopes near 300 K were typically 12% off measurement, mostly too gentle, and 15 zero-point shifts 40% off (most against the values in Miglio et al., arXiv:2011.12765), mostly too large in size, but other crystals may err far more: in LiH the method missed nearly all of the gap's measured fall from 0 to 300 K."}, "notes": ["Each shift, and each change of the cell, is from the static crystal, whose atoms are at rest. A band edge's shift is positive upward in energy. The edges' wave vectors are the ground state's, and a real or warm crystal may order its valleys otherwise. Excitons, spin–orbit coupling and the phonons' anharmonicity are left out.", "The thermal expansion is by the quasi-harmonic approximation to first order, in the learned potential PET-OMAD, on a structure that the potential relaxed and DFT didn't. Its strains are put on the cell that is given, and DFT gives their effect on the gap.", "Such potentials' expansions are typically 10 to 20% off measurement, and sometimes far more, and they often err on which axis expands more.", "The phonons were calculated in one supercell, of 112 atoms and with one wave vector for its electrons, and interpolated to a mesh of 12×10×6, with a correction for longer polar waves.", "Fröhlich's binding, αħω, is what the field of the polar phonons alone would give a carrier at its band edge, and is only for comparison. Its mass is the square of the mean of √m over directions and over the edge's bands, a polar phonon's energy from the edge.", "A band edge's k is in the reciprocal vectors of the cell that is given.", "The gap at 300 K is the ground state's gap plus the shift, so it has that gap's error."], "caution": "Some of these results are doubtful; see the notes after them.", "structure": {"cell": {"a": 7.279, "b": 7.362, "c": 12.652}, "sites": [["Cd", "8d", 0.0986, 0.0158, 0.13], ["Si", "4c", 0.4187, 0.25, 0.9195], ["As", "4c", 0.1049, 0.25, 0.9625], ["As", "4c", 0.1099, 0.25, 0.4264], ["As", "8d", 0.0389, -0.005, 0.673]], "relaxed_in": "r²SCAN", "starting_structure": "a guess, made by putting other elements into another crystal's structure, and relaxing or resizing it with learned potentials"}, "values": {"slope_at_300_K_meV_per_K": -0.32, "zero_point_shift_meV": -42, "shift_at_300_K_meV": -116, "change_from_0_to_300_K_meV": -74, "band_gap_at_300_K_in_r²SCAN_eV": 0.4, "by_vibrations_at_a_fixed_lattice": {"slope_at_300_K_meV_per_K": -0.29, "zero_point_shift_meV": -39, "shift_at_300_K_meV": -105}, "by_thermal_expansion": {"slope_at_300_K_meV_per_K": -0.04, "zero_point_shift_meV": -3, "shift_at_300_K_meV": -11}, "valence_edge_at_a_fixed_lattice": {"at": "Γ", "slope_at_300_K_meV_per_K": 0.05, "zero_point_shift_meV": 9, "shift_at_300_K_meV": 20}, "conduction_edge_at_a_fixed_lattice": {"at": "a point near k = (0.29, 0, 0.47)", "slope_at_300_K_meV_per_K": -0.24, "zero_point_shift_meV": -31, "shift_at_300_K_meV": -85}, "frohlich_coupling": {"hole": 0.38, "electron": 0.32}, "frohlich_binding_meV": {"hole": 6, "electron": 5}, "frohlich_mass_m_e": {"hole": 0.44, "electron": 0.33}, "mean_electronic_permittivity": 12.7, "mean_static_permittivity": 16.8, "mean_polar_phonon_meV": 17, "mean_phonon_meV": 21, "rms_displacement_along_one_axis_pm": {"Si": {"0 K": 5.0, "300 K": 9.9}, "As": {"0 K": 4.3, "300 K": 10.3}, "Cd": {"0 K": 4.7, "300 K": 13.1}}, "volume_change_in_a_learned_potential_percent": {"0 K": 0.38, "300 K": 0.81}, "axes_change_at_300_K_in_a_learned_potential_percent": {"a": 0.39, "b": 0.11, "c": 0.3}}, "ground_state": {"method": "r²SCAN", "program": "our DFT code", "energy_above_hull_meV_per_atom": 6, "band_gap_eV": 0.51, "magnetic_order": "none"}, "notes_on_the_results": {"notes": ["A second learned potential, PET-MAD, gives its own expansion, likewise of a structure that it relaxed, which moves the gap by +2 meV at 0 K and +8 meV at 300 K, with a slope of +0.024 meV/K.", "Halving that mesh moves the shifts at 0 and 300 K by 12 and 7 meV, and the slope by 0.02 meV/K.", "Another valley lies close to the conduction edge, and may shift differently.", "The conduction edge's shift was taken 0.08 Å⁻¹ from it, at the nearest point that the sums' meshes hold, which makes it less sure.", "In a first supercell, of 56 atoms, a phonon branch came out imaginary or nearly so between the calculated wave vectors, so the run was repeated in one of 112 atoms, whose result this is.", "In the first supercell the gap's shifts at a fixed lattice, at 0 and 300 K, were −39 and −128 meV, with a slope of −0.403 meV/K, and may be far off.", "In VASP's runs for the vibrations, the gap between the wave vectors of the ground state's edges is 0.50 eV before any shift.", "The remaining notes are on the crystal's structure and ground state.", "At its size, the gap in r²SCAN is typically 20 to 40% too narrow, by our tests, and can be under half the real one."]}, "run_times": {"this_property": ["Our DFT code, r²SCAN single point (28 atoms, 36 k-points): 25 s on 4 vCPUs (AMD EPYC).", "Our DFT code, r²SCAN single point, 7 runs (28 atoms, 75 k-points): 15 to 25 s each on 16 vCPUs (AMD EPYC), summing to 2.2 min.", "Our DFT code, r²SCAN DFPT permittivity and Born charges with their ground state (28 atoms, 36 k-points, 144-point k-mesh for the density and further k-points of its own for the field's response): 8.9 min on 16 vCPUs (AMD EPYC).", "The learned potential PET-OMAD, relaxation, and quasi-harmonic phonons in supercells (28-atom unit cell): 12 min on 4 vCPUs (AMD EPYC).", "Our DFT code, r²SCAN single point with band energies, 10 runs (28 atoms, 36 k-points): from 14 s (bands at 4 k-points) to 55 s (bands at 14 k-points) on 16 vCPUs, summing to 4.8 min.", "Our DFT code, r²SCAN single point with band energies (28 atoms, 36 k-points, bands at 1 k-point): 42 s on 4 vCPUs (AMD EPYC).", "The learned potential PET-MAD, relaxation, and quasi-harmonic phonons in supercells (28-atom unit cell): 13 min on 4 vCPUs (AMD EPYC)."]}}